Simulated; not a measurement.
{"formula": "Li5Fe2(CO3)2(PO4)2", "space_group": "P1", "property": "magnetic ground state among collinear orders", "method": {"name": "r²SCAN+U (U = 2.5 eV on Fe)", "program": "dft", "known_error": "On oxides and halides with a U in our tests, it told rightly whether a magnet has a net moment or is an antiferromagnet in 158 of 184, missed measured ordered moments by 0.3 μB on average, and gave an order to 10 of 11 that really have none. Its competing phases and elements may have used any of our builds. Put on one zero, their energies agreed within 0.13 meV per atom in nine of ten, but about one magnetic run in fifty ended in another state."}, "notes": ["The moments are spins alone, and a site's is that within a sphere whose radius is about 0.4 of its atom's shortest bond.", "A label such as Fe1 counts that element's sites, in the structure's order.", "In our tests on oxides, the gap in r²SCAN with a U missed measured ones by 0.5 eV on average, and was about as often too wide as too narrow."], "caution": "Some of these results are doubtful; see the notes after them.", "values": {"magnetic_order": "antiferromagnetic", "kind_of_order_is_decided_in_this_method": true, "net_moment_μB_per_formula_unit": 0.0, "site_moments_μB": {"Fe1": [3.99, -3.99], "Fe2": [3.44, -3.44], "O1": [0.06, -0.06], "O3": [0.06, -0.06], "O4": [0.08, -0.08], "O6": [0.03, -0.03], "O7": [0.08, -0.08], "O12": [0.07, -0.07], "O13": [0.09, -0.09]}, "list_of_orders": [{"order": "the ground state's order (spins opposed in none of the Fe1–Fe2 pairs at 4.52 Å, none at 4.69 Å, all at 4.71 Å and all at 6.48 Å)", "energy_meV_per_magnetic_atom": -6.5}, {"order": "spins opposed in none of the Fe1–Fe2 pairs at 4.52 Å, none at 4.69 Å, all at 4.71 Å and none at 6.48 Å", "energy_meV_per_magnetic_atom": -6.5}, {"order": "spins opposed in all of the Fe1–Fe2 pairs at 4.52 Å, none at 4.69 Å, none at 4.71 Å and none at 6.48 Å", "energy_meV_per_magnetic_atom": -6.1}, {"order": "spins opposed in all of the Fe1–Fe2 pairs at 4.52 Å, none at 4.69 Å, none at 4.71 Å and all at 6.48 Å", "energy_meV_per_magnetic_atom": -6.1}, {"order": "parallel spins", "energy_meV_per_magnetic_atom": 0}]}, "structure": {"cell": {"a": 5.007, "b": 6.312, "c": 8.422, "alpha": 94.47, "beta": 94.69, "gamma": 94.29}, "sites": [["Li", "1a", 0, 0, 0], ["Li", "1a", 0.05, 0.6891, 0.6537], ["Li", "1a", 0.542, 0.8925, 0.4985], ["Li", "1a", 0.596, 0.4028, 0.5377], ["Li", "1a", 0.8945, 0.4636, 0.9907], ["Fe", "1a", 0.073, 0.188, 0.4057], ["Fe", "1a", 0.453, 0.7001, 0.093], ["C", "1a", 0.0123, 0.2034, 0.6987], ["C", "1a", 0.5746, 0.7105, 0.7969], ["P", "1a", 0.5425, 0.203, 0.1724], ["P", "1a", 0.9732, 0.6845, 0.336], ["O", "1a", -0.0046, 0.4995, 0.4477], ["O", "1a", 0.079, 0.6245, 0.1764], ["O", "1a", 0.1477, 0.8768, 0.4311], ["O", "1a", 0.243, 0.2368, 0.6436], ["O", "1a", 0.3272, 0.6995, 0.8227], ["O", "1a", 0.3709, 0.0109, 0.0889], ["O", "1a", 0.434, 0.2586, 0.3376], ["O", "1a", 0.5436, 0.3909, 0.0702], ["O", "1a", 0.6506, 0.6876, 0.6542], ["O", "1a", 0.6815, 0.7411, 0.32], ["O", "1a", 0.7562, 0.7401, 0.917], ["O", "1a", 0.8126, 0.1525, 0.5855], ["O", "1a", 0.8403, 0.1464, 0.2037], ["O", "1a", 0.9714, 0.2196, 0.8437]], "relaxed_in": "r²SCAN+U (U = 2.5 eV on Fe)", "starting_structure": "a calculated one from the Alexandria database"}, "ground_state": {"method": "r²SCAN+U", "program": "dft", "energy_above_hull_meV_per_atom": 39}, "notes_on_the_results": {"notes": ["By their coarse meshes of k-points, the list's energies can be several meV off.", "Spins are parallel out to 4.69 Å, and opposed in all of the Fe1–Fe2 pairs at 4.71 Å and in none of the Fe1–Fe1 pairs at 5.01 Å. The spins form alternating (0 1 −2) layers, 3.6 Å apart.", "This is the lowest state found from 17 collinear starts. The list's distances and energies, per Fe, are from rougher runs with fewer k-points, on the structure relaxed from parallel spins. With the full k-points, and relaxed only where that promised a gain, this state lies 6.5 meV per Fe below parallel spins. Relaxing this order promised next to no gain, so its structure is the one to which the parallel start relaxed. The list leaves out further states, from −3.7 up.", "The electrons with a U may settle in several states, and this is the lowest that a search found in this cell."]}}